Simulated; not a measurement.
{"formula": "Y2AgP2O", "space_group": "C2/m", "property": "electric field gradients and quadrupole couplings", "method": {"name": "r²SCAN", "program": "dft", "known_error": "In our tests on 74 crystals, 83 quadrupole couplings of various elements lay typically 10% from the measured ones, and within 25% four times in five, though small ones can be far off."}, "notes": ["The gradients are for atoms at rest. Vzz is the tensor's principal value of largest size. A coupling is the size of eQVzz/h, for the isotope's tabulated quadrupole moment Q (Stone, IAEA, INDC(NDS)-0833, 2021). A site's number counts its element's sites in the structure's order.", "The remaining notes are on the crystal's structure and ground state.", "r²SCAN puts Cu's and Ag's filled d levels too high, so such a compound's gap is typically 0.6 to 1.1 eV too narrow, and can close."], "caution": "The crystal's structure or ground state is in some doubt; see the notes after the results.", "structure": {"cell": {"a": 14.785, "b": 4.062, "c": 10.634, "beta": 135.46}, "sites": [["Y", "4i", 0.124, 0, 0.3079], ["Y", "4i", 0.1809, 0, 0.7024], ["Ag", "4i", 0.3574, 0, 0.1042], ["P", "4i", 0.1432, 0, 0.0467], ["P", "4i", 0.4653, 0, 0.5651], ["O", "4i", 0.2863, 0, 0.6257]], "relaxed_in": "r²SCAN", "starting_structure": "a guess, made by putting other elements into a structure that a learned potential had relaxed, and scaling its cell"}, "values": {"sites": {"Y1": {"Vzz_1e21_V_per_m2": 9.67, "asymmetry": 0.48}, "Y2": {"Vzz_1e21_V_per_m2": -3.15, "asymmetry": 0.31}, "Ag": {"Vzz_1e21_V_per_m2": 5.11, "asymmetry": 0.25}, "P1": {"Vzz_1e21_V_per_m2": 3.81, "asymmetry": 0.55}, "P2": {"Vzz_1e21_V_per_m2": 9.92, "asymmetry": 0.21}, "O": {"Vzz_1e21_V_per_m2": 0.4, "asymmetry": 0.78, "Vzz_axis": "at 75° to its shortest bond (to Y)", "isotope": "17O", "quadrupole_coupling_size_MHz": 0.25, "highest_NQR_line_MHz": 0.069}}}, "ground_state": {"method": "r²SCAN", "program": "dft", "energy_above_hull_meV_per_atom": 92, "magnetic_order": "none"}, "notes_on_the_results": {"notes": ["By Löwdin's projections, O's p orbital along the axis of Vzz holds 1.67 electrons, and the two across it 1.66 each on average. These counts move charge from anions to cations, so they compare only between sites with like neighbours, and to about 0.03 electron. In our tests an imbalance of under 0.2 electron followed the gradient poorly.", "The remaining notes are on the crystal's structure and ground state.", "The crystal's relaxation moved far from the starting structure."]}, "run_times": {"this_property": ["r²SCAN single point with electric field gradients (12 atoms, 180 k-points): 23 s on 4 vCPUs (AMD EPYC).", "r²SCAN single point (12 atoms, 180 k-points): 24 s on 4 vCPUs (AMD EPYC).", "Together these used 3.1 vCPU-minutes."]}}